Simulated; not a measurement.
{"formula": "La2GaP", "space_group": "Cmcm", "property": "phonon-limited electrical resistivity", "method": {"name": "Harmonic phonons and their coupling to the electrons by linear response in r²SCAN, without spin–orbit coupling, and then the Boltzmann equation, whose result our own script scales to the converged plasma energy", "program": "dft", "known_error": "In our tests it gave 0.35 to 1.6 times the measured resistivities of 37 compounds, and typically 0.85 times."}, "notes": ["The mesh of phonons stands for a supercell 13 Å wide. The electrons' smearing of 0.4 eV, with which the phonons were calculated, can hide a weak charge-density wave. For the sums over the Fermi surface, the phonons and their coupling were interpolated onto a much denser mesh.", "The resistivity that is given without an axis is the inverse of the conductivity's mean over directions, the mean free path is a mean too, and the plasma energy a root mean square.", "In our tests on 20 superconductors, λ in r²SCAN was typically 1.5 times the value inferred from experiment."], "caution": "Some of these results are doubtful; see the notes after them.", "structure": {"cell": {"a": 4.361, "b": 24.527, "c": 4.233}, "sites": [["La", "4c", 0, 0.0689, 0.25], ["La", "4c", 0, 0.3095, 0.25], ["Ga", "4c", 0, 0.4687, 0.25], ["P", "4c", 0, 0.1891, 0.25]], "relaxed_in": "r²SCAN+rVV10", "starting_structure": "a calculated one from the Alexandria database"}, "values": {"resistivity_300K_microohm_cm": 89, "resistivity_by_axis_300K_microohm_cm": {"a": 69, "b": 1100, "c": 54}, "resistivity_rise_300K_percent_per_K": 0.35, "resistivity_77K_microohm_cm": 16, "resistivity_of_8nm_wire_along_best_of_three_axes_300K_microohm_cm": 73, "current_weighted_mean_free_path_300K_nm": 4.4, "drude_lifetime_300K_fs": 11, "electronic_thermal_conductivity_by_wiedemann_franz_300K_W_per_m_K": 8.3, "plasma_energy_eV": 2.3, "plasma_energy_by_axis_eV": {"a": 2.6, "b": 0.56, "c": 2.9}, "root_mean_square_fermi_speed_1e6_m_per_s": 0.34, "states_of_both_spins_at_fermi_level_per_eV_per_atom": 0.47, "electron_phonon_coupling_lambda": 0.34, "transport_electron_phonon_coupling": 0.4, "phonon_energy_below_which_half_of_the_transport_coupling_lies_meV": 12, "phonon_energy_below_which_half_of_the_resistivity_at_77K_lies_meV": 10}, "ground_state": {"method": "r²SCAN+rVV10", "program": "dft", "energy_above_hull_meV_per_atom": 15, "magnetic_order": "none"}, "notes_on_the_results": {"notes": ["The values aren't for the structure given, but for the one to which it relaxes again in r²SCAN without dispersion forces, where its volume is 1.2% larger.", "The density of states is averaged over much less than 0.1 eV, and a mean over that range differs from it.", "In μΩ cm, the resistivity is 1207 times the transport coupling, λ_tr, over the square of the plasma energy in eV, times 0.97 for how fully 300 K excites the phonons, and times 0.97 for the rest: the current favours the states that scatter least, and the bands change within kT of the Fermi level. The rise with temperature and the value at 77 K are by Ziman's formula, which at 77 K lay 10 to 80% above the full Boltzmann equation in our tests.", "The wire is a square one along c, the best of three directions at right angles, whose walls scatter every electron diffusely. Wires in other directions may differ: in our two tests on cubic metals, they gave up to 7% more in NiAl, and about twice as much in ReO₃.", "The mean free path isn't scaled to the converged plasma energy, and its convergence with the mesh for the Fermi surface wasn't checked. With an eighth of the points on the mesh for the Fermi surface, the resistivity comes out within 1%, and the wire's differs by 1%. The full mesh's density of states is within 3% of the converged one. The phonons' own mesh wasn't refined. The phonons were calculated directly at none of the wavevectors that would double the primitive cell, so an instability there could be missed."]}, "run_times": {"this_property": ["r²SCAN single point, 2 runs (8 atoms): 6 s (42 k-points) and 20 s (384 k-points) on 4 vCPUs (Intel Xeon).", "r²SCAN relaxation (8 atoms, 243 k-points, 5 steps): 10 s on 16 vCPUs (Intel Xeon).", "r²SCAN DFPT electron–phonon coupling with its ground state, Boltzmann resistivity and Eliashberg equations (8 atoms, 243 k-points, 9-point q-mesh, 4,608-point fine k- and q-mesh): 35 min on 60 vCPUs (Intel Xeon).", "Together these used 36 vCPU-hours."]}}